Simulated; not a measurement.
{"material": "amorphous SiO₂/largely crystalline HfO₂ with an oxide layer of 75% Al and 25% Te", "family": "dipole layers between amorphous silica and largely crystalline hafnia", "design": {"dopant": "Al", "codopant": "Te", "share": 25}, "added_cations_1e14_per_cm2": {"Al": 5.44, "Te": 1.81}, "method": "Learned potentials made this structure. NEP89 quenched the two films, and PET-MAD relaxed them, and then, with every mass set to 25 u, melted the middle of the stack at 5000 K, held it at 3200 K for 4.5 ps, cooled it to 1400 K in 9 ps and then to 100 K, and relaxed it. r²SCAN at 500 eV (PAW, Γ point, dipole correction) then relaxed it for up to 12 steps, towards 0.12 eV/Å. Atoms tagged 0 stayed where the potentials put them, and those tagged 2 moved as one body. The undoped stacks' and crystalline oxides' values were calculated beforehand in the DFT code, with the same PAW files. A threshold shift is the vacuum step of a blank, which is the same stack with a layer of HfO₂, less this stack's.", "check_against_measurements": "This method missed its check: for six elements, differences between mean shifts were 0.32 V off, where 0.25 was allowed and predicting no change gives 0.44. That supports a large change's direction, and not its size. The other quantities are unchecked. Measured with Al alone, in other stacks: +40 mV for each 10¹⁴/cm² (Suarez-Segovia et al., IEEE Electron Device Letters), and +0.12 V for 0.56 nm of its oxide (Zheng et al., IEEE Transactions on Electron Devices, 2022). No measured shift was compared for Te.", "limits": "There is no silicon channel, gate metal or fixed charge, and the layer was put at the interface by hand. The potentials have no explicit long-range electrostatics. PET-MAD's energies favour large dipoles more than r²SCAN's do, so it probably exaggerates differences between layers. The slab's free faces can set its gap. The melt's height is fixed by an assumed volume for each oxide, which the added thickness mostly repeats.", "note": "This is one small glass. Its step scatters from glass to glass by 0.6 to 1.2 V, depending on the layer, so only the mean of many is a prediction. A state's shares are as the DFT code divides it among the atoms, and another division would give other shares.", "zero_of_the_shifts": "The blank only adds HfO₂ to HfO₂, which should shift nothing, yet its vacuum step lies 0.26 ± 0.05 V from that of the stack with no layer, for an unknown cause. So the zero of these shifts is unsure by about that much, and those from the blank were mostly more negative than the measured ones. This layer's mean shift is negative from the blank and positive from the stack with no layer, so the calculation doesn't show which way it moves a threshold.", "threshold_shift_of_all_cells_V": {"mean": -0.056, "standard_error": 0.079, "cells": 127, "mean_from_the_stack_with_no_layer": 0.21}, "r2SCAN": {"vacuum_step_hafnia_less_silica_eV": -0.261, "slab_gap_eV": 3.693, "highest_filled_state_shares": {"O": 0.96, "Si": 0.0, "Hf": 0.04, "Te": 0.0, "Al": 0.0}, "lowest_empty_state_shares": {"O": 0.45, "Si": 0.03, "Hf": 0.09, "Te": 0.42, "Al": 0.0}, "threshold_shift_V": -1.283, "largest_force_left_eV_per_angstrom": 0.104, "dopants": {"Al": {"effective_coordination_number": 4.26, "oxygen_bond_angstrom": 1.797, "share_of_its_oxygens_on_Si": 0.3, "share_of_its_oxygens_on_Hf": 0.75}, "Te": {"effective_coordination_number": 3.27, "oxygen_bond_angstrom": 1.927, "share_of_its_oxygens_on_Si": 0.14, "share_of_its_oxygens_on_Hf": 0.86}}, "Si_O_Si_bridges": 41, "oxygens_on_one_Si": 14, "O_O_bonds": 0}, "structure_from_the_learned_potentials": {"cell_angstrom": [10.5, 10.5, 29.0], "elements": "O Si Si Si O O O Si O O O O O O O Si O O Si Si O O Si O O Si O O Si O Si O Si O Si O O O Si O O O O O Si Si O O O Si O O O O Si O O Si O O O O O Si O Si O Si Si Si O O O O O Hf O Hf O O Hf Hf Hf Hf Hf O O O Hf O O O O Hf O Hf O O O O O O O O O O O O O Hf O Hf Hf O Hf Hf O O O O Hf Hf O O O Hf O O Hf O Hf Hf Hf O O O Hf O O O O Hf O O Te O O O O Te Al O O O Al O O O O O Al Al Al O Al", "tags": "111010100110101011000100100011101000011111101111011010101000010100111010111121111111212121222221221212221222122122211111211122211122221122122121111111111111111111111", "positions_angstrom": [[0.046, 7.104, 13.4], [6.37, 9.566, 10.454], [1.288, 6.852, 12.43], [6.634, 8.382, 7.493], [2.191, 9.673, 11.155], [3.826, 2.789, 8.808], [10.195, 9.066, 10.194], [9.465, 2.589, 8.26], [0.504, 2.255, 7.797], [6.889, 8.492, 11.559], [2.46, 7.823, 12.956], [0.215, 10.23, 7.754], [1.802, 5.295, 12.643], [9.564, 5.928, 6.073], [4.747, 9.614, 10.4], [0.152, 10.073, 6.119], [10.314, 4.142, 11.301], [6.507, 1.463, 14.306], [8.408, 1.641, 5.824], [4.251, 2.934, 7.268], [5.741, 6.997, 7.494], [7.375, 5.488, 18.171], [5.97, 5.375, 7.415], [7.142, 5.053, 6.352], [5.054, 3.678, 10.91], [5.689, 0.572, 6.086], [8.088, 7.968, 6.949], [10.138, 7.206, 8.384], [0.659, 10.151, 10.874], [1.638, 0.263, 17.141], [6.266, 4.63, 10.426], [8.391, 1.663, 7.458], [3.774, 2.802, 10.41], [6.766, 9.087, 8.935], [2.854, 0.858, 6.131], [1.548, 0.157, 5.459], [4.211, 0.313, 5.416], [1.025, 0.934, 9.945], [10.084, 7.461, 9.997], [4.092, 1.977, 15.344], [2.391, 3.568, 10.751], [6.946, 0.404, 11.184], [1.222, 2.804, 13.026], [4.683, 4.481, 6.969], [7.373, 6.977, 11.619], [5.637, 10.388, 18.097], [1.844, 10.44, 13.91], [9.169, 2.343, 9.818], [3.076, 2.492, 6.206], [5.616, 1.615, 15.685], [0.867, 6.902, 10.842], [6.43, 4.784, 8.851], [8.723, 6.866, 10.707], [9.149, 4.119, 7.864], [2.83, 9.168, 13.842], [2.651, 0.53, 7.742], [5.664, 0.186, 16.491], [9.586, 7.378, 6.85], [9.504, 0.503, 5.425], [8.792, 3.213, 5.425], [6.974, 1.133, 5.235], [3.733, 1.378, 11.178], [6.045, 9.573, 6.58], [3.696, 10.263, 11.434], [5.433, 1.809, 7.122], [8.686, 4.574, 6.37], [8.714, 2.354, 12.458], [8.97, 3.225, 11.152], [1.321, 3.968, 11.854], [1.196, 0.878, 8.375], [8.488, 7.727, 19.983], [10.424, 8.464, 5.953], [6.164, 2.744, 16.759], [2.683, 8.068, 17.805], [1.623, 2.516, 20.152], [0.008, 1.234, 16.453], [10.226, 1.214, 21.95], [3.042, 4.061, 19.573], [4.842, 6.83, 14.659], [8.895, 3.018, 16.919], [3.133, 8.896, 19.65], [10.372, 3.636, 19.601], [10.105, 9.115, 19.68], [8.7, 4.963, 16.671], [6.726, 4.992, 23.338], [8.655, 0.454, 16.712], [4.977, 8.944, 23.703], [6.516, 9.015, 18.224], [4.977, 7.576, 22.232], [1.552, 10.251, 19.688], [3.221, 3.742, 21.752], [6.725, 6.46, 21.944], [10.229, 3.742, 21.756], [10.225, 4.991, 23.341], [3.223, 1.213, 21.947], [7.754, 0.716, 13.003], [4.972, 3.695, 23.703], [1.478, 8.941, 23.704], [8.292, 9.631, 14.124], [10.224, 6.461, 21.948], [6.345, 1.079, 18.91], [1.477, 3.694, 23.715], [1.474, 0.884, 23.765], [8.475, 0.888, 23.764], [10.494, 9.52, 15.653], [8.472, 6.139, 23.762], [6.732, 3.74, 21.755], [4.976, 0.886, 23.757], [4.87, 7.678, 20.088], [4.976, 2.326, 22.232], [6.733, 8.99, 21.749], [1.144, 6.491, 18.426], [1.475, 7.576, 22.23], [1.474, 6.138, 23.762], [8.476, 7.578, 22.23], [6.601, 7.311, 19.119], [1.422, 6.566, 16.122], [1.419, 7.696, 20.111], [6.889, 5.107, 15.573], [2.875, 5.531, 18.13], [10.225, 10.238, 23.336], [5.63, 4.571, 17.502], [2.936, 2.613, 18.071], [5.232, 6.644, 17.512], [3.227, 6.462, 21.948], [6.728, 10.241, 23.334], [10.228, 8.99, 21.748], [0.155, 2.006, 18.331], [8.137, 1.633, 18.421], [4.999, 4.164, 19.306], [1.475, 2.329, 22.239], [8.477, 2.33, 22.237], [3.224, 10.237, 23.334], [8.48, 3.696, 23.714], [10.121, 5.133, 18.136], [7.424, 6.5, 13.204], [3.224, 4.99, 23.339], [6.729, 1.212, 21.945], [1.292, 5.073, 19.973], [4.977, 6.138, 23.765], [8.479, 8.944, 23.706], [3.569, 6.697, 16.378], [3.225, 8.989, 21.747], [9.149, 6.952, 15.903], [5.941, 5.484, 13.998], [8.579, 2.818, 19.99], [10.075, 1.698, 14.522], [2.897, 8.658, 15.398], [7.667, 4.15, 11.027], [8.63, 9.053, 15.908], [1.499, 9.006, 16.688], [10.319, 0.226, 12.111], [0.15, 8.318, 17.902], [10.01, 4.758, 14.915], [3.1, 3.012, 16.309], [1.406, 2.885, 15.851], [4.004, 4.597, 16.113], [4.153, 10.298, 18.728], [6.097, 6.115, 11.048], [4.082, 9.801, 12.956], [0.699, 1.036, 13.34], [0.356, 3.324, 14.553], [1.81, 1.256, 18.734], [9.003, 0.112, 19.329], [0.059, 6.456, 14.994]]}, "structure_after_r2SCAN": {"cell_angstrom": [10.5, 10.5, 29.0], "elements": "O Si Si Si O O O Si O O O O O O O Si O O Si Si O O Si O O Si O O Si O Si O Si O Si O O O Si O O O O O Si Si O O O Si O O O O Si O O Si O O O O O Si O Si O Si Si Si O O O O O Hf O Hf O O Hf Hf Hf Hf Hf O O O Hf O O O O Hf O Hf O O O O O O O O O O O O O Hf O Hf Hf O Hf Hf O O O O Hf Hf O O O Hf O O Hf O Hf Hf Hf O O O Hf O O O O Hf O O Te O O O O Te Al O O O Al O O O O O Al Al Al O Al", "tags": "111010100110101011000100100011101000011111101111011010101000010100111010111121111111212121222221221212221222122122211111211122211122221122122121111111111111111111111", "positions_angstrom": [[0.169, 7.052, 13.488], [6.421, 9.546, 10.468], [1.358, 6.82, 12.451], [6.634, 8.382, 7.493], [2.246, 9.69, 11.159], [3.826, 2.789, 8.808], [10.249, 9.061, 10.196], [9.465, 2.589, 8.26], [0.504, 2.255, 7.797], [6.925, 8.468, 11.585], [2.553, 7.797, 12.914], [0.215, 10.23, 7.754], [1.881, 5.267, 12.646], [9.564, 5.928, 6.073], [4.802, 9.603, 10.422], [0.152, 10.073, 6.119], [10.397, 4.093, 11.309], [6.67, 1.29, 14.269], [8.408, 1.641, 5.824], [4.251, 2.934, 7.268], [5.741, 6.997, 7.494], [7.628, 5.328, 18.212], [5.97, 5.375, 7.415], [7.142, 5.053, 6.352], [5.138, 3.634, 10.899], [5.689, 0.572, 6.086], [8.088, 7.968, 6.949], [10.138, 7.206, 8.384], [0.714, 10.144, 10.871], [1.936, 0.053, 17.155], [6.332, 4.614, 10.43], [8.391, 1.663, 7.458], [3.837, 2.789, 10.413], [6.766, 9.087, 8.935], [2.854, 0.858, 6.131], [1.548, 0.157, 5.459], [4.211, 0.313, 5.416], [1.055, 0.933, 9.945], [10.123, 7.455, 10.004], [4.25, 1.772, 15.309], [2.467, 3.558, 10.77], [7.065, 0.369, 11.155], [1.335, 2.756, 13.041], [4.683, 4.481, 6.969], [7.428, 6.955, 11.637], [5.923, 10.23, 18.08], [1.919, 10.365, 13.935], [9.199, 2.33, 9.818], [3.076, 2.492, 6.206], [5.785, 1.444, 15.65], [0.891, 6.892, 10.871], [6.43, 4.784, 8.851], [8.758, 6.873, 10.695], [9.149, 4.119, 7.864], [2.93, 9.106, 13.853], [2.651, 0.53, 7.742], [5.892, 0.026, 16.473], [9.586, 7.378, 6.85], [9.504, 0.503, 5.425], [8.792, 3.213, 5.425], [6.974, 1.133, 5.235], [3.802, 1.367, 11.181], [6.045, 9.573, 6.58], [3.756, 10.255, 11.454], [5.433, 1.809, 7.122], [8.686, 4.574, 6.37], [8.784, 2.343, 12.478], [9.036, 3.205, 11.164], [1.397, 3.933, 11.881], [1.196, 0.878, 8.375], [8.825, 7.511, 20.002], [10.424, 8.464, 5.953], [6.307, 2.617, 16.665], [3.006, 7.875, 17.825], [1.954, 2.265, 20.172], [0.333, 1.031, 16.455], [10.588, 0.94, 21.989], [3.371, 3.822, 19.61], [5.075, 6.663, 14.653], [9.083, 2.884, 17.028], [3.475, 8.678, 19.684], [10.705, 3.411, 19.658], [10.446, 8.89, 19.732], [8.992, 4.833, 16.778], [7.088, 4.718, 23.377], [8.921, 0.318, 16.71], [5.339, 8.67, 23.742], [6.81, 8.858, 18.216], [5.34, 7.302, 22.272], [1.883, 10.028, 19.708], [3.584, 3.468, 21.792], [7.088, 6.186, 21.983], [10.591, 3.468, 21.795], [10.588, 4.717, 23.38], [3.586, 0.939, 21.986], [7.936, 0.62, 12.967], [5.335, 3.421, 23.742], [1.841, 8.667, 23.743], [8.563, 9.574, 14.098], [10.587, 6.187, 21.987], [6.647, 0.932, 18.865], [1.84, 3.42, 23.754], [1.837, 0.61, 23.804], [8.838, 0.614, 23.803], [10.718, 9.34, 15.728], [8.834, 5.865, 23.801], [7.095, 3.466, 21.794], [5.339, 0.612, 23.796], [5.211, 7.46, 20.11], [5.338, 2.052, 22.271], [7.095, 8.716, 21.788], [1.475, 6.261, 18.484], [1.837, 7.302, 22.269], [1.837, 5.864, 23.801], [8.839, 7.304, 22.269], [6.929, 7.158, 19.131], [1.669, 6.431, 16.159], [1.792, 7.457, 20.151], [7.176, 4.995, 15.594], [3.185, 5.308, 18.144], [10.588, 9.964, 23.375], [5.887, 4.412, 17.501], [3.226, 2.41, 18.066], [5.494, 6.483, 17.499], [3.59, 6.188, 21.987], [7.09, 9.967, 23.373], [10.59, 8.716, 21.788], [0.458, 1.801, 18.324], [8.478, 1.425, 18.48], [5.306, 3.953, 19.304], [1.837, 2.055, 22.278], [8.84, 2.056, 22.276], [3.587, 9.963, 23.373], [8.843, 3.422, 23.753], [10.419, 4.938, 18.22], [7.565, 6.446, 13.198], [3.587, 4.716, 23.378], [7.092, 0.938, 21.984], [1.64, 4.835, 20.025], [5.34, 5.864, 23.804], [8.841, 8.67, 23.745], [3.845, 6.529, 16.386], [3.587, 8.715, 21.786], [9.36, 6.84, 16.017], [6.204, 5.332, 14.045], [8.94, 2.559, 20.065], [10.245, 1.621, 14.574], [3.072, 8.538, 15.374], [7.752, 4.155, 11.005], [8.831, 8.97, 15.883], [1.754, 8.786, 16.742], [10.379, 0.221, 12.117], [0.489, 8.097, 17.965], [10.246, 4.668, 14.99], [3.351, 2.854, 16.318], [1.642, 2.731, 15.876], [4.246, 4.435, 16.092], [4.46, 10.113, 18.756], [6.156, 6.09, 11.067], [4.155, 9.781, 12.962], [0.814, 0.987, 13.341], [0.551, 3.223, 14.633], [2.117, 1.03, 18.746], [9.336, -0.133, 19.335], [0.264, 6.376, 15.076]]}, "run_times": ["melt and quench of 2 cells with the learned potential PET-MAD, 64 runs (165 atoms): 1,908 to 4,987 s each on 4 vCPUs (AMD EPYC, Intel Xeon).", "r²SCAN relaxation, 128 runs (165 atoms): 108 to 736 s each on 16 vCPUs (AMD EPYC, Intel Xeon).", "HSE06 single point, 4 runs (165 atoms): 373 to 729 s each on 16 vCPUs (AMD EPYC, Intel Xeon)."]}